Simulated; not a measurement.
{"formula": "Mg2CdZnS4", "space_group": "I-42m", "property": "point defect", "of": {"defect": "F on S's site"}, "method": {"name": "HSE06 supercell at one k-point, with the atoms held where r²SCAN left them after a search in PBEsol, and corrected for its size", "program": "VASP 6.6.1, with our DFT code for the band gap and the permittivities, and pydefect 0.10.1 for the correction", "known_error": "Twenty donors' levels were 0.13 eV from measured ones on average, but the eight deeper than 0.1 eV were 0.3 off and the worst 1.2."}, "notes": ["Charges from +1 to −1 were calculated, in a supercell of 48 atoms whose images lie 10.6 Å apart. There, at one mean-value k-point, away from Γ, VASP relaxed twelve defect structures with PBEsol, and then, with r²SCAN, the best at each charge that the defect held. A relaxation stops, often at its first step in the second functional, once it is predicted to gain under 4 meV more in the first or 8 meV in the second, and that gain is counted. One that runs out of steps may have up to 50 meV left. The size correction (after Kumagai and Oba) uses a static permittivity of 7.4 to 7.5 by axis.", "Only the nearest neighbours are listed, so longer bonds may be left out.", "The remaining notes are on the crystal's structure and ground state.", "The gap in r²SCAN is typically 20 to 30% too narrow, by our tests."], "caution": "Some of these results are doubtful; see the notes after them.", "values": {"host_band_gap_eV": 3.46, "stable_charges": null, "transition_levels": [{"charges": "+1/-1", "above_valence_band_eV": null, "below_conduction_band_eV": null}]}, "structure": {"cell": {"a": 5.669, "c": 11.184}, "sites": [["Mg", "4d", 0, 0.5, 0.25], ["Cd", "2a", 0, 0, 0], ["Zn", "2b", 0, 0, 0.5], ["S", "8i", 0.2348, 0.2348, 0.3748]], "relaxed_in": "r²SCAN", "starting_structure": "a calculated one from the Alexandria database"}, "ground_state": {"method": "r²SCAN", "program": "our DFT code", "energy_above_hull_meV_per_atom": 22, "magnetic_order": "none"}, "notes_on_the_results": {"notes": ["VASP then ran HSE06 on four of the defect's structures and on the perfect cell, with the atoms held. Those are the states that were stable in r²SCAN or might become so, and the hybrid hasn't tested any other charge. The valence-band top is the perfect cell's highest level, moved by r²SCAN's step from its k-point to the true top, and the gap of 3.5 eV is HSE06's by our DFT code.", "As the Fermi level rises through the gap, the defect's charge seems to go from +1 to −1. (+1/−1) isn't settled: at a charge of 0, the study in r²SCAN, with self-interaction taken out, traps its electron, and the hybrid binds it less than that study does, and by under 0.6 eV if at all, on a structure from that study. Whatever that state's energy, the charges +1 and −1 cross 2.82 eV above the valence-band top and 0.64 eV below the conduction-band bottom, so the donor level is at least that deep. The charge of −1 may not be stable at all, since the state at a charge of 0 may lie lower.", "Counting from the valence-band top, the study from r²SCAN's energies, in the same gap, has (+1/0) at 2.54 eV; (0/−1) unsettled at 2.89 eV. That study's energy at a charge of 0 isn't plain r²SCAN's, whose self-interaction tends to spread a carrier. The trapped electron's energy is taken from its orbital, as calculated in the same structure without that carrier. Not all of that study's levels are settled.", "At a charge of +1, it has 2 Mg at 1.92 Å, where S had 1 Zn at 2.35 Å, 2 Mg at 2.45 Å and 1 Cd at 2.55 Å (of which 1 Cd is now 3.56 Å away and 1 Zn is now 3.47 Å away), and lies 0.7 Å off the site. At a charge of −1, it has 2 Mg at 1.89 Å, where S had 1 Zn at 2.35 Å, 2 Mg at 2.45 Å and 1 Cd at 2.55 Å (of which 1 Cd is now 3.16 Å away and 1 Zn is now 3.22 Å away), and lies 1.5 Å off the site, and one Cd atom has moved 0.8 Å towards the defect's site.", "With self-interaction taken out, the study in r²SCAN traps an electron 0.92 eV from the conduction-band bottom, at a charge of 0. Methods can differ by half an eV or more on such a carrier, even on one structure.", "These further numbers aren't settled. A state at a charge of 0 isn't counted, since a carrier is bound less than in r²SCAN with its self-interaction taken out. If it is counted, then by HSE06's own states, at +1, 0 and −1, the metastable (+1/0) lies 0.36 eV below the conduction-band bottom.", "HSE06 often makes so wide a gap too narrow, by a few tenths of an eV or, in the widest, by over 2 eV, so levels may lie further from one edge or both than is given, and one just inside the true gap may be missed."]}, "run_times": {"this_property": ["Our DFT code, r²SCAN single point (8 atoms, 75 k-points): 8 s on 4 vCPUs (AMD EPYC).", "Our DFT code, HSE06 single point (8 atoms, 75 k-points): 28 s on 16 vCPUs (AMD EPYC).", "Our DFT code, r²SCAN single point with band energies (8 atoms, 5×5×5 k-mesh, bands at 4 k-points): 10 s on 4 vCPUs (AMD EPYC).", "Our DFT code, r²SCAN DFPT Γ-point phonons, permittivity and Born charges with their ground state (8 atoms, 75 k-points, further k-points of its own for the field's response): 15 s on 16 vCPUs (AMD EPYC).", "pydefect, finite-size charge corrections, 16 runs: 2 to 4 s each on 4 vCPUs, summing to 39 s.", "Its runs, timed or not, include those on the perfect crystal, and the semilocal search for the defect's structures."]}}